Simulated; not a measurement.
{"formula": "La3Ni2As2N3", "space_group": "I4/mmm", "property": "relaxed structure and formation energy", "method": {"name": "r²SCAN", "program": "dft", "known_error": "On compounds other than oxides and halides in our tests, it missed measured formation enthalpies by 0.06 eV per atom and volumes by 1.6% on average. Its competing phases and elements may have used any of our builds. Put on one zero, their energies agreed within 0.13 meV per atom in nine of ten, but about one magnetic run in fifty ended in another state."}, "notes": ["A learned potential took the relaxation's first steps, and DFT finished it. No distortion of lower symmetry was looked for, except any that an order of spins or orbitals brings, so the crystal may be unstable against one.", "The hull is built from a list of measured and predicted phases of these elements, in the same method. Most of those were relaxed by a learned potential and then loosely by DFT, which in a few left the potential's cell as it was.", "In our tests the cohesive energies of 22 transition metals missed by 0.4 eV per atom on average, and a compound carries its elements' errors in proportion.", "The states at the Fermi level are averaged over about 0.1 eV.", "A label such as La1 counts that element's sites, in the structure's order.", "Our list of phases has no other structure of this formula, so none was compared."], "structure": {"cell": {"a": 3.858, "c": 22.185}, "sites": [["La", "2a", 0, 0, 0], ["La", "4e", 0, 0, 0.3822], ["Ni", "4d", 0, 0.5, 0.25], ["As", "4e", 0, 0, 0.1936], ["N", "2b", 0, 0, 0.5], ["N", "4e", 0, 0, 0.1086]], "relaxed_in": "r²SCAN", "before_relaxation": {"source": "a guess, made by putting other elements into another crystal's structure, and relaxing or resizing it with learned potentials", "space_group": "I4/mmm", "cell": {"a": 3.869, "c": 22.269}, "sites": [["La", "2a", 0, 0, 0], ["La", "4e", 0, 0, 0.3821], ["Ni", "4d", 0, 0.5, 0.25], ["As", "4e", 0, 0, 0.1937], ["N", "2b", 0, 0, 0.5], ["N", "4e", 0, 0, 0.1085]]}}, "values": {"formation_energy_eV_per_atom": -1.126, "energy_above_hull_meV_per_atom": 0, "cohesive_energy_eV_per_atom": 5.25, "band_gap_eV": 0.0, "states_at_fermi_level_per_eV_per_atom": 0.36, "unenhanced_sommerfeld_coefficient_mJ_per_K2_per_mol_of_atoms": 0.84, "density_g_per_cm3": 7.3, "volume_Å3_per_atom": 16.51, "magnetic_order": "none", "dimensions_of_bonding": 3, "is_polar": false, "nearest_neighbours_Å": {"As–N": 1.89, "Ni–As": 2.3, "La–N": 2.41}, "neighbours": {"La1": "6 N (2 at 2.41 and 4 at 2.73 Å, the nearest two 180° apart) and 12 La (8 at 3.78 and 4 at 3.86 Å) [LaN₆ octahedron, uneven bonds]", "La2": "5 N (1 at 2.61 and 4 at 2.74 Å), 4 As at 3.20 Å, 4 Ni at 3.51 Å and 8 La (4 at 3.78 and 4 at 3.86 Å)", "Ni": "4 As at 2.30 Å and 4 Ni at 2.73 Å [NiAs₄ tetrahedron, angles 107 to 114°]", "As": "1 N at 1.89 Å, 4 Ni at 2.30 Å and 4 La at 3.20 Å", "N1": "6 La (2 at 2.61 and 4 at 2.73 Å)", "N2": "1 As at 1.89 Å and 5 La (1 at 2.41 and 4 at 2.74 Å)"}, "lowest_mixture_of_other_formulas": [{"formula": "LaNiAsN", "space_group": "P4/nmm", "share_of_atoms": 0.8, "formation_energy_eV_per_atom": -1.023, "structure_is_from": "Alexandria"}, {"formula": "LaN", "space_group": "I4mm", "share_of_atoms": 0.2, "formation_energy_eV_per_atom": -1.531, "structure_is_from": "our own calculations"}], "energy_above_that_mixture_meV_per_atom": -2}, "notes_on_the_results": {"notes": ["Through its 6 N, La1 shares edges with 12 La, and corners with 4 La (La–N–La 180°). Through its 5 N, La2 shares edges with 8 La, and corners with 5 La (La–N–La 171 to 180°). That count leaves out Ni and As.", "The formation energy is relative to double hcp La, ferromagnetic fcc Ni, black As (not its usual form) and N₂ molecules.", "The LaN in the mixture lies 12 meV per atom below a measured form, which is in space group Fm-3m (COD 1537959).", "The relaxed crystal is itself among the listed phases, one built by analogy with a form of La₃Ni₂Si₂N₃.", "No lower state came from starting with parallel or opposed spins."]}, "run_times": {"relaxation_and_ground_state": ["The learned potential PET-OMat, first guess at the structure, which DFT may not use (10 atoms): 9 s on 4 vCPUs (AMD EPYC).", "r²SCAN single point, 9 runs: from 9 s (10 atoms, 243 k-points, light settings) to 32 s (20 atoms, 100 k-points, spin-polarised, light settings) on 4 vCPUs (AMD EPYC), summing to 2.5 min.", "r²SCAN single point, 2 runs (20 atoms, 100 k-points, spin-polarised, light settings): 11 to 12 s each on 16 vCPUs (AMD EPYC).", "r²SCAN relaxation (10 atoms, 256 k-points, 5 steps): 9 s on 16 vCPUs (AMD EPYC).", "r²SCAN single point with band energies (10 atoms, 256 k-points, bands at 119 k-points): 9 s on 16 vCPUs (AMD EPYC).", "Together these used 21 vCPU-minutes."]}}